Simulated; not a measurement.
{"formula": "Na4SiO4", "space_group": "P-1", "property": "spin–orbit splittings at the band edges", "method": {"name": "r²SCAN with spin–orbit coupling", "program": "dft", "known_error": "In our tests on 11 semiconductors with no atom heavier than tellurium, r²SCAN's split-off energies were typically 5% under the measured ones (in Carrier and Wei, arXiv:cond-mat/0403409), while its gaps are usually too narrow, and its spin splittings have had only one test against measurement (Sakano et al., arXiv:1205.3005)."}, "notes": ["The bands, and so the gap, were made self-consistent with spin–orbit coupling, with no atom moved.", "The crystal has an inversion, which with time reversal keeps every level twofold, so no band's spins are split.", "Coordinates of k are in the reciprocal axes of the conventional cell.", "The remaining notes are on the crystal's structure and ground state.", "The gap in r²SCAN is typically 20 to 30% too narrow, by our tests."], "structure": {"cell": {"a": 5.554, "b": 5.561, "c": 8.387, "alpha": 71.81, "beta": 80.85, "gamma": 67.52}, "sites": [["Na", "2i", 0.2315, 0.4825, 0.0622], ["Na", "2i", 0.2362, 0.597, 0.67], ["Na", "2i", 0.2566, 0.2357, 0.4814], ["Na", "2i", 0.2665, 0.0457, 0.8901], ["Si", "2i", 0.2242, 0.843, 0.252], ["O", "2i", 0.0419, 0.15, 0.1479], ["O", "2i", 0.0414, 0.6534, 0.3061], ["O", "2i", 0.3537, 0.8466, 0.4129], ["O", "2i", 0.4638, 0.7089, 0.1255]], "relaxed_in": "r²SCAN", "starting_structure": "a calculated one from the Materials Project"}, "values": {"r²SCAN_gap_without_the_coupling_eV": 3.98, "r²SCAN_gap_with_the_coupling_eV": 3.98, "valence_top_at": "zone-boundary point k = (0.5, 0, 0.5)", "conduction_bottom_at": "Γ", "valence_spin_splitting_meV": 0, "valence_spin_splitting_coefficient_α_eV_Å": 0, "conduction_spin_splitting_meV": 0, "conduction_spin_splitting_coefficient_α_eV_Å": 0}, "ground_state": {"method": "r²SCAN", "program": "dft", "energy_above_hull_meV_per_atom": 0, "magnetic_order": "none"}, "notes_on_the_results": {"notes": ["Without the coupling, neither edge is a threefold level that lies clear of the other bands, so no split-off energy is given."]}, "run_times": {"this_property": ["r²SCAN+SOC single point with band energies (18 atoms, 48 k-points, with a search for the band edges over many further k-points): 24 s on 16 vCPUs (AMD EPYC)."]}}